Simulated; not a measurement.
{"material": "monolayer SnS₂ on PtTe₂", "family": "contacts to monolayer semiconductors", "design": {"channel": "SnS2", "contact": "PtTe2", "face": null}, "system": "monolayer SnS₂ on PtTe₂", "channel": "SnS₂", "contact": "PtTe₂", "contact_structure": "1T", "contact_face": "(0001)", "method": "One unstrained sheet on a slab of the contact, relaxed in r²SCAN+rVV10 by our DFT code, with 0.1 eV of Gaussian smearing, from a structure that the learned potential PET-MAD had chosen and relaxed. The free sheet's HSE06 band edges, with spin–orbit shifts from r²SCAN in VASP, are placed by the electrostatic potential at the sheet's innermost atoms. The values are the cells' weighted mean.", "check_against_measurements": {"summary": "Against published spectra of 18 monolayers on clean conductors (such as those of Bruix et al.), hole barriers were 0.20 eV off (root mean square, and 0.64 at worst), and the change from one channel to another 0.13 eV off, while three monolayer transistors' electron barriers (Xing et al. and Liu et al.) were 0.16 to 0.63 eV under the calculated ones. The change from one contact to another is much less sure: in those spectra it was 0.23 eV off, no better than predicting no change (0.20), and in devices, mostly of thicker flakes that were calculated as one sheet, it was 0.34 eV off against 0.42, a gain that rests on one laboratory's series, with only 5 of 14 large calculated changes measured at half their size or more. One more measured contact gave no result, as its relaxation didn't settle. A later comparison, with one spectrum each of MoSSe, WSSe, PtTe₂, phosphorene, arsenene and PbI₂ (such as that of Sakano et al.), was worse: their hole barriers were 0.38 eV off (0.73 for phosphorene), and a change of channel 0.41 eV, against 0.73 for predicting none. Beyond those, only the dichalcogenides of Mo and W, PtSe₂, InSe and GaSe were compared. The other properties, the metallic compounds and most of the other contacts weren't.", "properties": {"electron barrier": {"bar": "missed, with an error of 0.23 eV in a change of contact in spectra, against 0.20 for predicting no change, though it met the bar in devices and, over all the spectra, for a change of channel", "least_change_taken_as_resolved": "0.45 eV"}, "hole barrier": {"bar": "missed, with an error of 0.23 eV in a change of contact in spectra, against 0.20 for predicting no change, though it met the bar in devices and, over all the spectra, for a change of channel", "least_change_taken_as_resolved": "0.45 eV"}}, "failed": {"a barrier's change between two contacts, against spectra": "an error in a change of 0.23 eV, against a bar of 0.40 and 0.20 for predicting no change, though it beat that against devices"}}, "limits": "This is an ideal, clean and static contact to an undoped sheet, unlike a metal that is evaporated straight onto one. The free sheet's edges are moved rigidly, which leaves out the contact's screening of the gap and the mixing of their states. Barriers read from transistors can be far lower. Only pure Fe, Co and Ni have spin, and no charge density wave is looked for, though a contact's free top layer can relax into one. The sheet can shift one thin slab's work function by up to about 0.3 eV.", "definitions": "The electron barrier is the sheet's conduction edge less the Fermi level, and the hole barrier the Fermi level less its valence edge. The spacing is between the two facing planes of atoms. The work of separation parts the two without letting either relax.", "free_sheet": {"structure": "1T", "lattice_A": [3.655, 3.655], "ionisation_energy_eV": 7.399, "electron_affinity_eV": 4.935}, "values": {"electron_barrier_eV": 0.23, "hole_barrier_eV": 2.233, "work_function_of_slab_underside_eV": 4.375, "vacuum_level_change_on_adding_sheet_eV": 0.797, "rigid_work_of_separation_J_per_m2": 0.267, "spacing_between_outer_planes_A": 3.377}, "cells": [{"contact_thickness": "2 layers", "contact_strains": [0.0034, 0.0034], "area_A2": 185.13, "weight": 1, "values": {"electron_barrier_eV": 0.23, "hole_barrier_eV": 2.233, "work_function_of_slab_underside_eV": 4.375, "vacuum_level_change_on_adding_sheet_eV": 0.797, "rigid_work_of_separation_J_per_m2": 0.267, "spacing_between_outer_planes_A": 3.377}, "largest_force_eV_per_A": 0.02, "structure_from_learned_potential": {"cell_A": [[14.621, 0.0, 0.0], [-7.31, 12.662, 0.0], [0.0, 0.0, 28.611]], "symbols": ["Sn", "S", "S", "Sn", "S", "S", "Sn", "S", "S", "Sn", "S", "S", "Sn", "S", "S", "Sn", "S", "S", "Sn", "S", "S", "Sn", "S", "S", "Sn", "S", "S", "Sn", "S", "S", "Sn", "S", "S", "Sn", "S", "S", "Sn", "S", "S", "Sn", "S", "S", "Sn", "S", "S", "Sn", "S", "S", "Te", "Te", "Te", "Te", "Te", "Te", "Te", "Te", "Te", "Te", "Te", "Te", "Te", "Pt", "Pt", "Pt", "Pt", "Pt", "Pt", "Pt", "Pt", "Pt", "Pt", "Pt", "Pt", "Pt", "Te", "Te", "Te", "Te", "Te", "Te", "Te", "Te", "Te", "Te", "Te", "Te", "Te", "Te", "Te", "Te", "Te", "Te", "Te", "Te", "Te", "Te", "Te", "Te", "Te", "Te", "Pt", "Pt", "Pt", "Pt", "Pt", "Pt", "Pt", "Pt", "Pt", "Pt", "Pt", "Pt", "Pt", "Te", "Te", "Te", "Te", "Te", "Te", "Te", "Te", "Te", "Te", "Te", "Te", "Te"], "positions_A": [[0.472, 0.212, 19.966], [0.457, 2.296, 21.492], [2.281, 1.302, 18.515], [-1.362, 3.388, 20.043], [-1.401, 5.48, 21.556], [0.457, 4.496, 18.633], [-3.179, 6.564, 20.043], [-3.213, 8.674, 21.491], [-1.301, 7.63, 18.634], [-5.001, 9.719, 19.966], [-5.011, 11.821, 21.428], [-3.134, 10.769, 18.514], [4.127, 0.219, 19.977], [4.143, 2.294, 21.484], [5.965, 1.264, 18.508], [2.285, 3.376, 20.085], [2.307, 5.457, 21.611], [4.074, 4.444, 18.606], [0.473, 6.554, 20.194], [0.463, 8.687, 21.611], [2.298, 7.584, 18.705], [-1.341, 9.728, 20.084], [-1.356, 11.852, 21.484], [0.536, 10.737, 18.607], [7.798, 0.217, 20.015], [7.799, 2.329, 21.451], [9.634, 1.252, 18.5], [5.949, 3.373, 20.013], [5.994, 5.459, 21.515], [7.76, 4.425, 18.499], [4.129, 6.534, 20.153], [4.174, 8.668, 21.579], [5.914, 7.553, 18.579], [2.32, 9.708, 20.156], [2.322, 11.868, 21.517], [4.132, 10.711, 18.581], [11.452, 0.209, 20.004], [11.422, 2.331, 21.459], [13.259, 1.292, 18.511], [9.614, 3.383, 19.969], [9.596, 5.48, 21.458], [11.452, 4.481, 18.526], [7.788, 6.54, 20.0], [7.805, 8.655, 21.458], [9.627, 7.603, 18.51], [5.972, 9.698, 20.031], [5.977, 11.835, 21.459], [7.777, 10.746, 18.488], [0.015, 0.002, 15.284], [3.937, 0.967, 15.287], [1.153, 3.879, 15.272], [-1.694, 6.795, 15.277], [-4.514, 9.744, 15.282], [7.862, 1.957, 15.321], [5.084, 4.894, 15.288], [2.246, 7.804, 15.258], [-0.601, 10.71, 15.283], [11.825, 2.904, 15.309], [9.008, 5.858, 15.308], [6.193, 8.806, 15.278], [3.361, 11.704, 15.291], [1.698, 1.621, 13.893], [5.629, 2.605, 13.925], [2.824, 5.525, 13.902], [-0.012, 8.442, 13.902], [-2.822, 11.364, 13.895], [9.561, 3.574, 13.949], [6.756, 6.511, 13.917], [3.933, 9.434, 13.901], [1.111, 12.346, 13.931], [-1.119, 4.535, 13.922], [-3.942, 7.468, 13.908], [7.873, 10.402, 13.886], [12.372, 0.653, 13.915], [-0.561, 2.271, 12.56], [3.385, 3.251, 12.558], [0.558, 6.162, 12.566], [-2.262, 9.09, 12.551], [-5.062, 12.017, 12.533], [7.319, 4.231, 12.586], [4.507, 7.159, 12.561], [1.672, 10.08, 12.567], [6.178, 0.335, 12.569], [11.249, 5.186, 12.582], [8.438, 8.126, 12.551], [5.62, 11.053, 12.548], [10.113, 1.306, 12.587], [0.0, 0.0, 9.741], [3.936, 0.974, 9.741], [1.125, 3.896, 9.741], [-1.687, 6.818, 9.741], [-4.499, 9.74, 9.741], [7.873, 1.948, 9.741], [5.061, 4.87, 9.741], [2.249, 7.792, 9.741], [-0.562, 10.714, 9.741], [11.809, 2.922, 9.741], [8.997, 5.844, 9.741], [6.186, 8.766, 9.741], [3.374, 11.688, 9.741], [1.687, 1.623, 8.378], [5.623, 2.597, 8.378], [2.812, 5.519, 8.378], [0.0, 8.441, 8.378], [-2.812, 11.363, 8.378], [9.56, 3.571, 8.378], [6.748, 6.493, 8.378], [3.936, 9.415, 8.378], [1.125, 12.337, 8.378], [-1.125, 4.545, 8.378], [-3.936, 7.467, 8.378], [7.873, 10.389, 8.378], [12.372, 0.649, 8.378], [-0.562, 2.273, 7.0], [3.374, 3.247, 7.0], [0.562, 6.169, 7.0], [-2.249, 9.091, 7.0], [-5.061, 12.013, 7.0], [7.31, 4.221, 7.0], [4.499, 7.143, 7.0], [1.687, 10.065, 7.0], [6.186, 0.325, 7.0], [11.247, 5.195, 7.0], [8.435, 8.117, 7.0], [5.623, 11.039, 7.0], [10.122, 1.299, 7.0]]}, "structure_after_dft": {"cell_A": [[14.621, 0.0, 0.0], [-7.31, 12.662, 0.0], [0.0, 0.0, 28.611]], "symbols": ["Sn", "S", "S", "Sn", "S", "S", "Sn", "S", "S", "Sn", "S", "S", "Sn", "S", "S", "Sn", "S", "S", "Sn", "S", "S", "Sn", "S", "S", "Sn", "S", "S", "Sn", "S", "S", "Sn", "S", "S", "Sn", "S", "S", "Sn", "S", "S", "Sn", "S", "S", "Sn", "S", "S", "Sn", "S", "S", "Te", "Te", "Te", "Te", "Te", "Te", "Te", "Te", "Te", "Te", "Te", "Te", "Te", "Pt", "Pt", "Pt", "Pt", "Pt", "Pt", "Pt", "Pt", "Pt", "Pt", "Pt", "Pt", "Pt", "Te", "Te", "Te", "Te", "Te", "Te", "Te", "Te", "Te", "Te", "Te", "Te", "Te", "Te", "Te", "Te", "Te", "Te", "Te", "Te", "Te", "Te", "Te", "Te", "Te", "Te", "Pt", "Pt", "Pt", "Pt", "Pt", "Pt", "Pt", "Pt", "Pt", "Pt", "Pt", "Pt", "Pt", "Te", "Te", "Te", "Te", "Te", "Te", "Te", "Te", "Te", "Te", "Te", "Te", "Te"], "positions_A": [[0.461, 0.211, 19.928], [0.443, 2.297, 21.448], [2.274, 1.299, 18.48], [-1.373, 3.388, 19.994], [-1.411, 5.48, 21.506], [0.45, 4.491, 18.585], [-3.191, 6.561, 19.996], [-3.219, 8.673, 21.45], [-1.316, 7.624, 18.586], [-5.012, 9.715, 19.93], [-5.021, 11.82, 21.393], [-3.149, 10.766, 18.48], [4.118, 0.216, 19.937], [4.129, 2.294, 21.442], [5.956, 1.264, 18.472], [2.275, 3.375, 20.035], [2.293, 5.456, 21.56], [4.071, 4.442, 18.562], [0.46, 6.552, 20.135], [0.454, 8.685, 21.56], [2.288, 7.584, 18.653], [-1.351, 9.724, 20.036], [-1.363, 11.851, 21.442], [0.519, 10.736, 18.562], [7.788, 0.214, 19.969], [7.788, 2.326, 21.413], [9.62, 1.254, 18.466], [5.939, 3.369, 19.97], [5.982, 5.455, 21.472], [7.752, 4.425, 18.466], [4.117, 6.529, 20.1], [4.161, 8.662, 21.532], [5.906, 7.556, 18.54], [2.309, 9.706, 20.1], [2.313, 11.863, 21.471], [4.12, 10.715, 18.54], [11.441, 0.209, 19.96], [11.414, 2.328, 21.419], [13.249, 1.289, 18.473], [9.602, 3.381, 19.931], [9.589, 5.479, 21.42], [11.439, 4.473, 18.49], [7.775, 6.536, 19.96], [7.796, 8.65, 21.422], [9.613, 7.599, 18.475], [5.958, 9.695, 19.992], [5.966, 11.831, 21.421], [7.765, 10.745, 18.459], [0.008, -0.005, 15.142], [3.932, 0.962, 15.143], [1.142, 3.876, 15.13], [-1.696, 6.798, 15.132], [-4.515, 9.738, 15.14], [7.861, 1.947, 15.164], [5.071, 4.881, 15.139], [2.243, 7.795, 15.118], [-0.595, 10.704, 15.137], [11.816, 2.904, 15.157], [8.998, 5.849, 15.156], [6.186, 8.79, 15.136], [3.361, 11.693, 15.143], [1.69, 1.614, 13.753], [5.623, 2.595, 13.775], [2.816, 5.516, 13.757], [-0.012, 8.434, 13.757], [-2.824, 11.357, 13.755], [9.557, 3.567, 13.79], [6.75, 6.5, 13.769], [3.93, 9.422, 13.758], [1.111, 12.336, 13.777], [-1.124, 4.531, 13.768], [-3.944, 7.461, 13.765], [7.869, 10.392, 13.75], [12.369, 0.646, 13.769], [-0.563, 2.261, 12.433], [3.379, 3.241, 12.432], [0.558, 6.158, 12.433], [-2.262, 9.083, 12.428], [-5.065, 12.008, 12.417], [7.314, 4.221, 12.453], [4.502, 7.148, 12.433], [1.674, 10.068, 12.437], [6.176, 0.324, 12.44], [11.243, 5.182, 12.448], [8.434, 8.118, 12.43], [5.619, 11.042, 12.427], [10.114, 1.297, 12.454], [0.0, 0.0, 9.853], [3.936, 0.974, 9.853], [1.125, 3.896, 9.853], [-1.687, 6.818, 9.853], [-4.499, 9.74, 9.853], [7.873, 1.948, 9.853], [5.061, 4.87, 9.853], [2.249, 7.792, 9.853], [-0.562, 10.714, 9.853], [11.809, 2.922, 9.853], [8.997, 5.844, 9.853], [6.186, 8.766, 9.853], [3.374, 11.688, 9.853], [1.687, 1.623, 8.52], [5.623, 2.597, 8.52], [2.812, 5.519, 8.52], [0.0, 8.441, 8.52], [-2.812, 11.363, 8.52], [9.56, 3.571, 8.52], [6.748, 6.493, 8.52], [3.936, 9.415, 8.52], [1.125, 12.337, 8.52], [-1.125, 4.545, 8.52], [-3.936, 7.467, 8.52], [7.873, 10.389, 8.52], [12.372, 0.649, 8.52], [-0.562, 2.273, 7.143], [3.374, 3.247, 7.143], [0.562, 6.169, 7.143], [-2.249, 9.091, 7.143], [-5.061, 12.013, 7.143], [7.31, 4.221, 7.143], [4.499, 7.143, 7.143], [1.687, 10.065, 7.143], [6.186, 0.325, 7.143], [11.247, 5.195, 7.143], [8.435, 8.117, 7.143], [5.623, 11.039, 7.143], [10.122, 1.299, 7.143]]}}], "notes_on_the_results": {"notes": ["in the slab's own method the sheet's conduction edge lies at +0.00 eV from the Fermi level, so with 0.1 eV of smearing electrons enter that band and hold the Fermi level there; the electron barrier uses HSE06's edge with its spin–orbit shift, which lies at +0.23 eV from that one"]}, "run_times": ["starting structure from the learned potential PET-MAD (126 atoms): 56 s on 16 vCPUs (AMD EPYC).", "r²SCAN+rVV10 relaxation in our DFT code (126 atoms): 917 s on 60 vCPUs (AMD EPYC).", "r²SCAN+rVV10 single point in our DFT code (126 atoms): 205 s on 60 vCPUs (AMD EPYC).", "r²SCAN+rVV10 single points on the whole and its two parts in our DFT code (126 atoms): 231 s on 60 vCPUs (AMD EPYC)."]}